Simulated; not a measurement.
{"formula": "PbSnTe2", "space_group": "R-3m", "property": "point defect", "of": {"defect": "Pb vacancy"}, "method": {"name": "r²SCAN+rVV10 supercell at one k-point, searched from several starting structures in PBEsol, corrected for its size, and set against HSE06's band edges", "program": "VASP 6.6.1, with our DFT code for the band edges and the permittivity, and pydefect 0.10.1 for the correction", "known_error": "This sort of defect wasn't checked systematically, but donors' levels deeper than 0.1 eV were 0.4 eV from measured ones on average, and anion vacancies' 0.6 eV; formation energies were 0.5 eV off for Schottky and Frenkel pairs, nearly all in halides, and a like calculation of neutral oxygen vacancies was 0.8 eV off."}, "notes": ["At a charge of 0 or above, the vacancy's holes can bond the anions around it in many ways. So further starting structures brought those anions together, or moved one towards the empty site. The most promising new structures, if any, were also relaxed in r²SCAN+rVV10, and count where it finds them clearly lower. A still lower one isn't ruled out.", "The remaining notes are on the crystal's structure and ground state.", "Without spin–orbit coupling, the gap in r²SCAN+rVV10 of a compound of Pb, Bi or Po can be far wider than the real one, as it is in PbTe and Bi₂Te₃.", "With spin–orbit coupling a gap in r²SCAN+rVV10 is usually too narrow, so it needn't be nearer the real one than the gap without."], "caution": "Some of these results are doubtful; see the notes after them.", "structure": {"cell": {"a": 4.534, "c": 22.218}, "sites": [["Pb", "3a", 0, 0, 0], ["Sn", "3b", 0, 0, 0.5], ["Te", "6c", 0, 0, 0.2473]], "relaxed_in": "r²SCAN+rVV10", "starting_structure": "a calculated one from the Materials Project"}, "values": {"host_band_gap_eV": 0.66, "stable_charges": [0, -1, -2], "transition_levels": [{"charges": "0/-1", "above_valence_band_eV": 0.0, "below_conduction_band_eV": 0.66, "kind": "shallow acceptor"}, {"charges": "-1/-2", "above_valence_band_eV": 0.0, "below_conduction_band_eV": 0.65, "kind": "shallow acceptor"}], "formation_energy_with_fermi_level_at_valence_band_top_eV": {"0": 0.27, "-1": 0.27, "-2": 0.27}, "formation_energy_with_fermi_level_in_mid_gap_eV": -0.39, "growth_for_these_energies": {"favours_the_defect": "most", "chemical_potentials_from_elements_at_0_K_eV": {"Pb": -0.91}, "in_equilibrium_with": ["solid PbTe from the Materials Project", "solid SnTe from the Materials Project", "solid Sn₄Te₅ (structure by analogy)"]}, "opposite_growth": {"chemical_potentials_from_elements_at_0_K_eV": {"Pb": -0.41}, "in_equilibrium_with": ["elemental Sn", "solid PbTe from the Materials Project", "solid SnTe from the Materials Project"], "adds_to_formation_energy_eV": 0.49}}, "ground_state": {"method": "r²SCAN+rVV10", "program": "our DFT code", "energy_above_hull_meV_per_atom": 5, "magnetic_order": "none"}, "notes_on_the_results": {"notes": ["Charges from +2 to −2 were calculated, in a supercell of 48 atoms whose images lie 12.0 Å apart. There, at one mean-value k-point, away from Γ, VASP relaxed twelve defect structures with PBEsol, and then, with r²SCAN+rVV10, the best at each charge that the defect held. A relaxation stops, often at its first step in the second functional, once it is predicted to gain under 4 meV more in the first or 8 meV in the second, and that gain is counted. One that runs out of steps may have up to 50 meV left. The size correction (after Kumagai and Oba) uses a static permittivity taken as over 200. In our DFT code's perturbation theory with r²SCAN a polar vibration is too near zero in frequency to fix the permittivity, and that vibration is taken as real and very soft.", "Aligned by the mean electrostatic potential, HSE06's valence-band top lies 0.12 eV below r²SCAN+rVV10's, and its conduction-band bottom 0.01 eV above r²SCAN+rVV10's, whose gap is 0.52 eV with the supercell's settings. Spin–orbit coupling is left out, and may narrow that gap by up to about 1 eV. Unless it is said below, a deep level stays put while those edges move, so its depth changes by that edge's shift.", "The level (0/−1) is shallow: no deeper state of its hole was found by a search that began in PBEsol, and a hydrogen-like model with a calculated band mass of 0.096 free-electron masses binds it by under 0.01 eV. The level (−1/−2) is shallow: no deeper state of its hole was found by a search that began in PBEsol, and a hydrogen-like model with a calculated band mass of 0.096 free-electron masses binds it by under 0.01 eV.", "At a charge of −2, its 6 nearest Te (at first 3.24 Å away) move about 0.05 Å inwards.", "These energies put the crystal 5 meV per atom above its competing phases of other formulas, which is within the functional's error, so it is taken as level with them, which narrows the chemical potentials' range or fixes them.", "With the Fermi level at the valence-band top, the formation energy is 1.75 eV at a charge of +2 and 1.97 eV at +1. By these runs those charges are never stable, and in a larger cell the defect may not keep them.", "With the Fermi level less than 0.52 eV below the conduction-band bottom its energy is below zero, so it would form until it had pushed the Fermi level back."]}, "run_times": {"this_property": ["Our DFT code, r²SCAN single point, 2 runs (4 atoms): 4 s (64 k-points) and 7 s (256 k-points) on 4 vCPUs.", "Our DFT code, r²SCAN single point with band energies, 3 runs (4 atoms, 196 k-points): from 6 s (bands at 16 k-points) to 9 s (bands at 4 k-points) on 4 vCPUs, summing to 22 s.", "Our DFT code, HSE06 single point with band energies (4 atoms, 108 k-points, bands at 1 k-point): 13 s on 16 vCPUs (AMD EPYC).", "Our DFT code, r²SCAN DFPT Γ-point phonons, permittivity and Born charges with their ground state (4 atoms, 256 k-points, 1,372-point k-mesh for the density and further k-points of its own for the field's response): 5.5 min on 4 vCPUs (Intel Xeon Platinum 8259CL).", "Our DFT code, r²SCAN DFPT Γ-point phonons with their ground state (4 atoms, 1,323 k-points): 79 s on 4 vCPUs (AMD EPYC 9R45).", "pydefect, finite-size charge corrections, 8 runs: 2 to 3 s each on 4 vCPUs, summing to 17 s.", "Its runs, timed or not, include those on the perfect crystal, and any on an element, but not those behind its hull of competing phases."]}}